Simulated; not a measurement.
{"formula": "Mg2AlSn", "space_group": "I4/mmm", "property": "plasma frequency and Fermi velocity", "method": {"name": "r²SCAN", "program": "The DFT code and BoltzTraP2 26.3.1", "known_error": "In our tests on 28 metals, its plasma frequencies missed the measured ones by 13% in the median and were mostly too high, most of all in the magnets Fe and FeSn, at 1.7 and 2.6 times the measured."}, "notes": ["BoltzTraP2 interpolated the bands from 288 irreducible k-points. The sums over the Fermi surface are at 300 K, without spin–orbit coupling. The plasma frequency is Drude's, unscreened. All electrons are taken to have one mean free path λ, which isn't calculated. Correlations that make electrons heavier are left out."], "values": {"plasma_frequency_eV": 8.86, "rms_fermi_velocity_1e5_m_per_s": 13.4, "resistivity_times_mean_free_path_1e-16_ohm_m2": 8.69, "lowest_plasma_frequency_eV": 7.7, "highest_plasma_frequency_eV": 9.38, "resistivity_times_mean_free_path_along_best_axis_1e-16_ohm_m2": 7.98, "resistivity_times_mean_free_path_along_worst_axis_1e-16_ohm_m2": 10.6}, "structure": {"cell": {"a": 4.398, "c": 8.66}, "sites": [["Mg", "4d", 0, 0.5, 0.25], ["Al", "2a", 0, 0, 0], ["Sn", "2b", 0, 0, 0.5]], "relaxed_in": "r²SCAN", "starting_structure": "a calculated one from the Alexandria database"}, "ground_state": {"method": "r²SCAN", "program": "dft", "energy_above_hull_meV_per_atom": 170, "magnetic_order": "none"}, "notes_on_the_results": {"notes": ["The plasma frequency is 9.38 eV in the ab plane and 7.70 along c, with a root mean square of 8.86. On their own k-mesh, these sums have 0.35 states per eV and atom at the Fermi level.", "The resistivity times λ is 7.98 × 10⁻¹⁶ Ω m² in the ab plane and 10.6 along c, with a harmonic mean of 8.69."]}, "run_times": {"this_property": ["r²SCAN single point with band energies, 3 runs (4 atoms, 600 k-points): from 6 s (bands at 89 k-points) to 11 s (bands at 320 k-points) on 4 vCPUs (Intel Xeon), summing to 24 s.", "BoltzTraP2, band interpolation and Boltzmann transport, 2 runs (4 atoms, 4 bands): 7 s (89 irreducible k-points) and 7 s (288 irreducible k-points) on 4 vCPUs (AMD EPYC).", "Together these used 2.5 vCPU-minutes."]}}